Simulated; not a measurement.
{"formula": "Mg3Ag13", "space_group": "P4mm", "property": "relaxed structure and formation energy", "method": {"name": "r²SCAN", "program": "dft", "known_error": "On alloys and other crystals with few anions or none in our tests, it missed measured formation enthalpies by 0.05 eV per atom and volumes by 1.5% on average. Its competing phases and elements may have used any of our builds. Put on one zero, their energies agreed within 0.13 meV per atom in nine of ten, but about one magnetic run in fifty ended in another state."}, "notes": ["A learned potential took the relaxation's first steps, and DFT finished it. No distortion of lower symmetry was looked for, except any that an order of spins or orbitals brings, so the crystal may be unstable against one.", "The hull is built from a list of measured and predicted phases of these elements, in the same method. Most of those were relaxed by a learned potential and then loosely by DFT, which in a few left the potential's cell as it was.", "In our tests the cohesive energies of 22 transition metals missed by 0.4 eV per atom on average, and a compound carries its elements' errors in proportion.", "The states at the Fermi level are averaged over about 0.1 eV.", "A label such as Mg1 counts that element's sites, in the structure's order.", "The formation energy is relative to hcp Mg and fcc Ag.", "Our list of phases has no other structure of this formula, so none was compared."], "structure": {"cell": {"a": 4.112, "c": 16.453}, "sites": [["Mg", "1a", 0, 0, 0], ["Mg", "1a", 0, 0, 0.2521], ["Mg", "1b", 0.5, 0.5, 0.5004], ["Ag", "1a", 0, 0, 0.5013], ["Ag", "1a", 0, 0, 0.7499], ["Ag", "1b", 0.5, 0.5, 0.0014], ["Ag", "1b", 0.5, 0.5, 0.2493], ["Ag", "1b", 0.5, 0.5, 0.752], ["Ag", "2c", 0.5, 0, 0.1256], ["Ag", "2c", 0.5, 0, 0.3757], ["Ag", "2c", 0.5, 0, 0.6258], ["Ag", "2c", 0.5, 0, 0.876]], "relaxed_in": "r²SCAN", "before_relaxation": {"source": "a guess, made by putting other elements into another crystal's structure, and relaxing or resizing it with learned potentials", "space_group": "P4mm", "cell": {"a": 4.104, "c": 16.656}, "sites": [["Mg", "1a", 0, 0, 0], ["Mg", "1a", 0, 0, 0.2519], ["Mg", "1b", 0.5, 0.5, 0.5015], ["Ag", "1a", 0, 0, 0.5022], ["Ag", "1a", 0, 0, 0.7505], ["Ag", "1b", 0.5, 0.5, 0.001], ["Ag", "1b", 0.5, 0.5, 0.2506], ["Ag", "1b", 0.5, 0.5, 0.7519], ["Ag", "2c", 0.5, 0, 0.1259], ["Ag", "2c", 0.5, 0, 0.3767], ["Ag", "2c", 0.5, 0, 0.6266], ["Ag", "2c", 0.5, 0, 0.8759]]}}, "values": {"formation_energy_eV_per_atom": -0.1, "energy_above_hull_meV_per_atom": 0, "cohesive_energy_eV_per_atom": 2.75, "band_gap_eV": 0.0, "states_at_fermi_level_per_eV_per_atom": 0.25, "unenhanced_sommerfeld_coefficient_mJ_per_K2_per_mol_of_atoms": 0.6, "density_g_per_cm3": 8.8, "volume_Å3_per_atom": 17.39, "magnetic_order": "none", "dimensions_of_bonding": 3, "is_polar": true, "nearest_neighbours_Å": {"Ag–Ag": 2.89, "Mg–Ag": 2.89}, "neighbours": {"Mg1, Mg2 and Mg3": "12 Ag at 2.89 to 2.92 Å [cuboctahedron]", "Ag1, Ag3, Ag4, Ag6 and Ag7": "8 Ag at 2.89 to 2.92 Å and 4 Mg at 2.89 to 2.92 Å [cuboctahedron]", "Ag2 and Ag5": "12 Ag at 2.90 to 2.92 Å [cuboctahedron]", "Ag8 and Ag9": "10 Ag at 2.90 to 2.92 Å and 2 Mg at 2.90 to 2.91 Å [cuboctahedron]"}, "lowest_mixture_of_other_formulas": [{"formula": "MgAg3", "space_group": "Cmcm", "share_of_atoms": 0.75, "formation_energy_eV_per_atom": -0.13, "structure_is_by_analogy": true}, {"formula": "Ag", "share_of_atoms": 0.25}], "energy_above_that_mixture_meV_per_atom": -2}, "notes_on_the_results": {"notes": ["The relaxed crystal is itself among the listed phases, one built by analogy with a form of Mg₃Au₁₃.", "No lower state came from starting with parallel spins."]}, "run_times": {"relaxation_and_ground_state": ["The learned potential PET-MAD, first guess at the structure, which DFT may not use (16 atoms): 13 s on 4 vCPUs (AMD EPYC).", "r²SCAN single point, 5 runs (16 atoms): from 12 s (32 k-points, spin-polarised) to 84 s (324 k-points) on 4 vCPUs, summing to 4.4 min.", "r²SCAN relaxation (16 atoms, 243 k-points, 5 steps): 13 s on 16 vCPUs (AMD EPYC).", "r²SCAN single point with band energies (16 atoms, 196 k-points, bands at 103 k-points): 39 s on 16 vCPUs (Intel Xeon).", "Together these used 32 vCPU-minutes."]}}